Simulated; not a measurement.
{"formula": "Mn2Ga2Sn", "space_group": "C2/m", "property": "Mössbauer parameters", "of": {"nucleus": "119Sn"}, "method": {"name": "r²SCAN", "program": "dft", "known_error": "In our tests its isomer shifts missed 27 measured ones by 0.12 mm/s on average, and its splittings were typically a quarter off, and too large for tin(II)."}, "notes": ["The parameters are for atoms at rest. Velocities are for the γ ray of 23.87 keV. The splitting has the sign of eQVzz, for the excited level's tabulated quadrupole moment Q of −132 mb (Stone, IAEA, INDC(NDS)-0833, 2021).", "The hyperfine field rests on the calculated magnetic order, leaves out its orbital and dipolar parts, and isn't given as a value. At Sb in Pd₂MnSb it was 15% too large (Phys. Rev. C 13, OSTI 7362589).", "The isomer shift is against CaSnO₃ or SnO₂, from the density at the nucleus by a straight line that is fitted to the measured shifts of 27 sites. How well it ranks similar crystals hasn't been tested.", "Spin–orbit coupling is left out, which can move the gradients at and beside Sn. In our tests it moved some heavy elements' by next to nothing, and Bi's in Bi₂Se₃ by over half.", "The gradients are those of the magnetic state, whose order, uneven filling of the orbitals or slight distortion can give a site a gradient or an asymmetry that the structure's symmetry forbids.", "The remaining notes are on the crystal's structure and ground state.", "r²SCAN puts grey tin, the reference for Sn, about 0.1 eV per atom too far below white tin, the metal (against the real difference in Mehl et al., arXiv:2010.07168). So a metal's formation energy can be about 0.1 eV too high for each Sn atom, as our fit to measured intermetallics also finds, with a wide scatter. That changes its energy above the hull only where elemental Sn is a competing phase.", "A non-collinear magnetic order, of which none was calculated, may be lower.", "r²SCAN can give a metal moments that are too large, or that the real one lacks, and can choose the wrong order.", "r²SCAN's large moments on Mn made several metals' volumes over 5% too large in our tests."], "caution": "The crystal's structure or ground state is in some doubt; see the notes after the results.", "structure": {"cell": {"a": 8.183, "b": 4.295, "c": 5.103, "beta": 94.6}, "sites": [["Mn", "4i", 0.3304, 0, 0.1343], ["Ga", "4i", 0.3359, 0, 0.6298], ["Sn", "2a", 0, 0, 0]], "relaxed_in": "r²SCAN", "starting_structure": "a guess, made by putting other elements into a known structure and scaling its cell"}, "values": {"sites": {"Sn": {"isomer_shift_mm_per_s": 1.84, "quadrupole_splitting_mm_per_s": -1.82, "Vzz_1e21_V_per_m2": 21.8, "asymmetry": 0.19, "Vzz_axis": "at 79° to its shortest bond (to Mn)", "contact_hyperfine_field_T": null}}}, "ground_state": {"method": "r²SCAN", "program": "dft", "energy_above_hull_meV_per_atom": 168, "magnetic_order": "antiferromagnetic"}, "notes_on_the_results": {"notes": ["At Sn the calculation gives a contact hyperfine field of zero.", "By Löwdin's projections, Sn's valence shell holds 1.39 s and 2.87 p electrons, of which the p orbital along the axis of Vzz holds 0.78 electrons, and the two across it 1.05 each on average. These counts move charge from anions to cations, so they compare only between sites with like neighbours, and to about 0.03 electron. In our tests such counts followed large changes of a gradient, but not always those of about 10%. In a few test crystals an s electron was worth about +3.6 mm/s of shift, and a p electron −0.4.", "The remaining notes are on the crystal's structure and ground state.", "The crystal's relaxation began in space group P-3m1 with 5 atoms in the primitive cell, and didn't keep that symmetry.", "Against the structure on which the magnetic orders were first compared, the lowest one's relaxation strains the crystal by up to 8.1% and shifts atoms by up to 0.04 Å."]}, "run_times": {"this_property": ["r²SCAN single point with electric field gradients, 2 runs (10 atoms, spin-polarised): 30 s (1,080 k-points) and 89 s (2,400 k-points) on 16 vCPUs (AMD EPYC).", "r²SCAN single point (10 atoms, 480 k-points, spin-polarised): 30 s on 16 vCPUs (AMD EPYC).", "Together these used 40 vCPU-minutes."]}}